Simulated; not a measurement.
{"formula": "CaZrV2O8", "space_group": "I-4m2", "property": "point defect", "of": {"defect": "O vacancy", "site": ["O", "8i", 0.3219, 0, 0.0612]}, "method": {"name": "r²SCAN supercell at one k-point, searched from several starting structures in PBEsol, corrected for its size, and set against HSE06's band edges", "program": "VASP 6.6.1, with our DFT code for the band edges and the permittivity, and pydefect 0.10.1 for the correction", "known_error": "Seven anion vacancies' levels were 0.6 eV from measured ones on average; formation energies were 0.5 eV off for Schottky and Frenkel pairs, nearly all in halides, and a like calculation of neutral oxygen vacancies was 0.8 eV off."}, "notes": ["The remaining notes are on the crystal's structure and ground state.", "In our tests on thirteen oxides of pentavalent V, the gap in r²SCAN was from 13% narrower than the measured one to 30% wider, and more often wider."], "caution": "Some of these results are doubtful; see the notes after them.", "values": {"host_band_gap_eV": 3.98, "stable_charges": [2, 1, 0], "further_charges_may_be_stable": true, "transition_levels": [{"charges": "+2/+1", "above_valence_band_eV": 3.04, "below_conduction_band_eV": 0.95}, {"charges": "+1/0", "above_valence_band_eV": 3.68, "below_conduction_band_eV": 0.3}], "formation_energy_with_fermi_level_at_valence_band_top_eV": {"+2": -3.76, "+1": -0.73, "0": 2.95}, "formation_energy_with_fermi_level_in_mid_gap_eV": 0.22, "growth_for_these_energies": {"favours_the_defect": "most", "chemical_potentials_from_elements_at_0_K_eV": {"O": -2.13}, "in_equilibrium_with": ["solid ZrO₂ from the Materials Project", "solid Ca₂V₂O₇ from the Materials Project", "solid V₆O₁₁ from the Materials Project"]}, "opposite_growth": {"chemical_potentials_from_elements_at_0_K_eV": {"O": -1.1}, "in_equilibrium_with": ["O₂ gas at 1000 K and 1 bar"], "adds_to_formation_energy_eV": 1.03}, "unpaired_electrons": {"+2": 0, "+1": 1, "0": 0}, "capture_of_a_carrier": {"charge_before": 1, "captures": "hole", "zero_phonon_line_eV": 3.03, "relaxation_energy_eV": 0.96, "mean_phonon_energy_meV": 77, "huang_rhys_factor": 12.5, "classical_barrier_to_nonradiative_capture_eV": 1.11, "emission_peak_if_radiative_eV": 2.07, "emission_width_at_300_K_eV": 0.67}}, "structure": {"cell": {"a": 7.011, "c": 6.143}, "sites": [["Ca", "2a", 0, 0, 0], ["Zr", "2c", 0, 0.5, 0.25], ["V", "2b", 0, 0, 0.5], ["V", "2d", 0, 0.5, 0.75], ["O", "8i", 0.1964, 0, 0.6649], ["O", "8i", 0.3219, 0, 0.0612]], "relaxed_in": "r²SCAN", "starting_structure": "a calculated one from the Materials Project"}, "ground_state": {"method": "r²SCAN", "program": "our DFT code", "energy_above_hull_meV_per_atom": 0, "magnetic_order": "none"}, "notes_on_the_results": {"notes": ["Charges from +2 to 0 were calculated, in a supercell of 72 atoms whose images lie 9.9 Å apart. There, at one mean-value k-point, away from Γ, VASP relaxed seven defect structures with PBEsol, and then, with r²SCAN, the best at each charge that the defect held. A relaxation stops, often at its first step in the second functional, once it is predicted to gain under 4 meV more in the first or 8 meV in the second, and that gain is counted. One that runs out of steps may have up to 50 meV left. The size correction (after Kumagai and Oba) uses a static permittivity of 13 to 21 by axis. Of two sites it is on the one that is lowest at a charge of +2, by 2.01 eV in PBEsol. Its other charges were started only there, and on another site its levels may differ.", "Aligned by the mean electrostatic potential, HSE06's valence-band top lies 0.67 eV below r²SCAN's, and its conduction-band bottom 0.45 eV above r²SCAN's, whose gap is 2.86 eV with the supercell's settings. Unless it is said below, a deep level stays put while those edges move, so its depth changes by that edge's shift.", "At a charge of +2, one O atom nearby moves 2.2 Å, into the empty site (so that the vacancy is then on that atom's site), and then has 1 V at 1.70 Å and 1 Zr at 2.22 Å. At a charge of +1, with one unpaired electron and 78% of the atoms' spin on one V, one O atom nearby moves 2.2 Å, into the empty site (so that the vacancy is then on that atom's site), and then has 1 V at 1.74 Å and 1 Zr at 2.12 Å. At a charge of 0, its nearest V (at first 1.70 Å away) moves about 0.1 Å outwards.", "At a charge of +1 the defect can capture a hole from the valence-band top, which frees 3.03 eV. The atoms then move, by 2.2 amu^½ Å in mass-weighted distance, and give 0.96 eV to phonons, so the emission peaks at 2.07 eV. Of that relaxation, 0.33 eV is the correction for the cell's size, mostly for the ions' polarisation beyond it. The motion and its forces are only those within the cell. By the forces that set off that motion, the phonons' mean energy is 77 meV, and so the Huang–Rhys factor is 13. That makes the band 0.64 eV wide at half its height in the cold, and 0.67 eV at 300 K. The two states' parabolas cross 1.1 eV up, which is the classical barrier to capture without light. Any error in HSE06's gap passes into these energies. Stiff modes rule the phonons' mean energy, so the Huang–Rhys factor is a lower bound. The hole is taken from its band's edge, though by this method it first traps itself in this crystal, by 0.35 eV, which would lower the zero-phonon line by as much. In our tests in GaN, this method's emission peaks were 0.15 to 0.9 eV too low.", "No run was made at a negative charge, since the search stops where PBEsol shows no level of the defect's own for more electrons, so such a state isn't ruled out.", "O₂ is taken as no richer than at 1000 K and 1 bar, and all else is at 0 K. With the Fermi level less than 1.88 eV above the valence-band top its energy is below zero, so it would form until it had pushed the Fermi level back.", "At a charge of +2 and +1 the vacancy has moved from the site that is named to a neighbouring one, which may be of another kind. Only the nearest neighbours are listed, so longer bonds may be left out. In such a compound of V, HSE06's gap may be too wide as well as too narrow, and the levels' depths err with it. The edges' error also passes into the formation energies of charged states, and of those with a shallow or localised carrier."]}, "run_times": {"this_property": ["Our DFT code, r²SCAN single point (12 atoms, 4×4×4 k-mesh): 4 s on 4 vCPUs (AMD EPYC 9R45).", "Our DFT code, HSE06 single point with band energies (12 atoms, 4×4×4 k-mesh, bands at 1 k-point): 28 s on 16 vCPUs (AMD EPYC).", "Our DFT code, r²SCAN single point with band energies (12 atoms, 5×5×5 k-mesh, bands at 4 k-points): 8 s on 4 vCPUs (AMD EPYC).", "Our DFT code, r²SCAN DFPT Γ-point phonons, permittivity and Born charges with their ground state (12 atoms, 5×5×5 k-mesh, further k-points of its own for the field's response): 1.8 min on 4 vCPUs (Intel Xeon Platinum 8488C).", "pydefect, finite-size charge corrections, 9 runs: 2 to 3 s each on 4 vCPUs, summing to 20 s.", "Its runs, timed or not, include those on the perfect crystal, and any on an element, but not those behind its hull of competing phases."]}}